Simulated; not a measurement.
{"step": "Zr(N(CH3)2)2* → Zr(N(CH3)2)* + N(CH3)2*", "face": "ZrSi₂(021)", "about": "Part of a network of reactions for the thermal atomic layer deposition of ZrSi2 on itself. The slab was cut from the crystal at rev-vdW-DF2's lattice (a = 3.698, b = 14.789, c = 3.674 Å), and is 8.9 Å thick, with its lowest 56% of atoms held and Si outermost. In rev-vdW-DF2 it had the lowest surface energy, by only 2.8%, of 36 endings of 9 low-index faces that aren't polar, each in its smallest cell, at chemical potentials midway between those of the film's equilibria with its two neighbouring solids. In rev-vdW-DF2's tests of this slab with Cl, CO and an adatom, a finer k-mesh than the energies' moved an energy of adsorption by up to 0.02 eV (1.3%), a wider cell (where the site was the same) by 0.03 eV (2.3%), and more held layers by 0.10 eV (7.1%), where the percentages are of those energies' mean size. By rev-vdW-DF2's static energies this ending would take up more Si even at the film's Si-poor limit, so a lone fragment here binds to a face that would probably be partly covered.", "method": "Plane-wave PAW DFT in our DFT code. rev-vdW-DF2 made the structures and vibrations, from starts that learned potentials proposed, and r²SCAN+rVV10, optB88-vdW and RPBE are single points on those structures. optB88-vdW is close kin to rev-vdW-DF2, so their agreement shows little, and RPBE has no dispersion, so it binds large fragments too weakly. A star marks what is adsorbed. Each fragment is alone in its cell on a clean face, where a film that grows is crowded and rough. Energies are electronic, with no zero-point energy unless they say so. The slab is Zr18Si36, with its lowest 30 atoms held, in a cell of 0.92 nm² by 27.5 Å, with a dipole correction. Its k-mesh is 2×2 shifted for structures and 3×3 for energies, which are extrapolated from a Gaussian smearing of 0.2 eV. Each energy had a search for lower electronic states. rev-vdW-DF2's also tested for a magnet, and the other methods have spin only where it found one. Wavenumbers are with the slab held still, so by the reduced mass the stretch of a bond to one of its atoms is too low, by up to about half where that atom is much the lighter. Reactants and products are each at their lowest found, and apart, from runs that aren't among those timed here. Atoms count as bonded within 1.22 times the sum of their covalent radii plus 0.1 Å, and hollows of different stacking aren't told apart.", "search": "The learned potential PET-MAD began 18 scans and 40 guesses with the bonds half made, and refined the lowest, which it also tried at 24 other places. Another learned potential climbed from 32 copies of the lowest tops. DFT tried 3 of the lowest paths, and a lower one may exist. Moves between sites and conformers are taken to be faster than the step. One calculator jumped between all these structures, which is the likely cause of any warning on its trajectory's energy.", "known_errors": ["Against 15 barriers of small molecules on Ru, Rh, Ir and NiAl, derived from measurements (three are those of functionals that match molecular beams, one of them RPBE), the mean absolute error was 0.41 eV (46% of the mean size) in rev-vdW-DF2, 0.50 (55%) in r²SCAN+rVV10, 0.35 (39%) in optB88-vdW and 0.16 (18%) in RPBE. On average rev-vdW-DF2 put the 7 from the gas 0.56 eV (77%) too low, the 5 splittings on the surface 0.29 eV (31%) too low and the 3 recombinations 0.28 eV (22%) too high. In rev-vdW-DF2, 29 differences between them of over 0.2 eV (0.87 on average) were 58% off, and 86% had the right sign. So rev-vdW-DF2 missed our pass mark (0.2 eV and 25%, with differences under 50% off and 85% right in sign). RPBE met it. Trends between faces are barely tested. No measured case had a halogen, a precursor or a large ligand, or was on Mo or a silicide.", "In all 26 whole reactions that were checked against tabulated enthalpies (of metal halides, carbonyls and RuO₄), all four methods put the way from the gaseous precursor to the film too far uphill, by a mean 1.6 to 1.9 eV a molecule (47% to 57% of the mean size). Their spread doesn't show this error, and how it's shared among the steps is unknown.", "A random 162 steps were searched again on PET-MAD alone, about three times as hard and from another seed. In rev-vdW-DF2 its top was over 0.1 eV lower (about 14% of a typical barrier) in 24, and that much higher in 11. Only 10 of the lower ones were converged saddles that lead to the products, and those were at most 0.5 eV lower.", "As a test of the program alone, VASP made r²SCAN+rVV10 single points on the same structures for 1099 steps of smaller fragments without spin. Its barriers differed from our DFT code's by a mean 0.004 eV (0.6% of their mean size), and by at most 0.03."], "outcome": "The top is a saddle that was converged on DFT's forces, with a negative curvature along its mode. DFT relaxations from its two sides gave the structures before and after it. Those could stop at 0.05 eV/Å, so either may be a shelf and no true minimum.", "reaction_energy_eV": {"rev-vdW-DF2": -0.43, "r²SCAN+rVV10": -0.46, "optB88-vdW": -0.41, "RPBE": -0.58, "range": "0.17 eV, 36% of their mean size (0.05 eV without RPBE)", "signs": "agree"}, "in_rev-vdW-DF2": {"apart": {"Zr(N(CH3)2)2*": "Zr to 3 Si and 3 Zr; N to 1 Zr", "Zr(N(CH3)2)*": "Zr to 4 Si and 2 Zr", "N(CH3)2*": "N to 1 Si and 1 Zr"}, "along_the_path": {"before": {"eV_against_the_top_on_the_structures_mesh": -0.82, "parting_Zr1–N6_Å": 2.29, "bonded": "Zr to 4 Si and 2 Zr; N to 1 Si"}, "top": {"eV_against_the_top_on_the_structures_mesh": 0.0, "parting_Zr1–N6_Å": 3.39, "bonded": "Zr to 4 Si and 2 Zr; N to 1 Si"}, "after": {"eV_against_the_top_on_the_structures_mesh": -0.13, "parting_Zr1–N6_Å": 3.88, "bonded": "Zr to 4 Si and 2 Zr; N to 1 Si and 1 Zr"}}, "at_the_top": {"bonds_to_the_slab_Å": {"Zr1–Si(s)": [2.67, 2.72, 2.93, 3.0], "Zr1–Zr(s)": [3.06, 3.08], "N6–Si(s)": [1.82]}, "own_bonds_Å": {"C2–N6": 1.46, "N6–C7": 1.46, "Zr1–N15": 2.05, "C11–N15": 1.46, "N15–C16": 1.45}, "bader_charge_e": 0.19, "bader_charges_e": {"Zr1": 1.42, "C2": 0.33, "N6": -1.37, "C7": 0.32, "C11": 0.32, "N15": -1.16, "C16": 0.35}, "work_function_eV": {"clean": 4.95, "with_it": 3.79}, "d_band_centre_of_the_bonded_atoms_when_clean_eV": 1.31, "largest_move_of_a_slab_atom_Å": 0.25, "wavenumbers_cm-1": "118i 37 50 65 75 80 111 126 140 164 180 212 228 246 260 265 267 316 324 504 517 915 920 1031 1044 1056 1066 1105 1106 1130 1146 1216 1230 1379 1388 1401 1403 1406 1411 1420 1423 1433 1438 1449 1457 2853 2860 2864 2882 2894 2904 2914 2915 2926 2987 2990 2999", "structure_Å": "Zr1 0.00 0.00 0.83; C2 3.55 0.25 2.37; H3 4.51 0.55 2.82; H4 2.81 0.13 3.18; H5 3.68 -0.72 1.88; N6 3.09 1.26 1.41; C7 2.79 2.50 2.10; H8 2.27 3.21 1.44; H9 2.14 2.31 2.98; H10 3.71 2.99 2.46; C11 -1.29 -0.76 3.35; H12 -2.35 -0.52 3.56; H13 -0.82 -1.10 4.30; H14 -1.28 -1.63 2.66; N15 -0.58 0.36 2.77; C16 -0.65 1.56 3.57; H17 -0.20 2.42 3.04; H18 -0.12 1.44 4.54; H19 -1.70 1.83 3.80; Si(s) 0.49 -0.36 -2.04; Zr(s) 0.05 2.37 -1.14; Zr(s) -2.15 -0.84 -1.18; Si(s) 0.16 -2.36 -0.41; Si(s) 2.37 0.84 -0.20; Si(s) -2.37 1.66 0.06"}}, "run_times": ["a search for a fragment's poses with the learned potential PET-MAD (73 atoms): 495 s on 16 vCPUs (Intel Xeon).", "a search for a step's saddles with the learned potential PET-MAD (73 atoms): 1,697 s on 16 vCPUs (AMD EPYC).", "rev-vdW-DF2 search for a saddle and its ends in our DFT code, with the learned potential PET-MAD choosing the steps, 2 runs (73 atoms): 704 to 1,463 s each on 16 vCPUs (Intel Xeon).", "rev-vdW-DF2 relaxation of a slab in our DFT code (54 atoms): 18 s on 16 vCPUs (AMD EPYC).", "rev-vdW-DF2 single point on a slab in our DFT code, with a search for lower electronic states, 3 runs (54 to 73 atoms): 10 to 330 s each on 16 vCPUs (AMD EPYC, Intel Xeon).", "r²SCAN+rVV10 single point on a slab in our DFT code, with a search for lower electronic states, 2 runs (54 to 73 atoms): 227 to 239 s each on 16 vCPUs (Intel Xeon).", "optB88-vdW single point on a slab in our DFT code, with a search for lower electronic states, 2 runs (54 to 73 atoms): 32 to 75 s each on 16 vCPUs (AMD EPYC, Intel Xeon).", "RPBE single point on a slab in our DFT code, with a search for lower electronic states, 2 runs (54 to 73 atoms): 20 to 42 s each on 16 vCPUs (AMD EPYC, Intel Xeon).", "searches for saddles and their ends with a learned potential, and not DFT (73 atoms): 33 s on one shared H100.", "rev-vdW-DF2 force constants of an adsorbate by finite differences in our DFT code, 4 runs (73 atoms): 251 to 326 s each on 16 vCPUs (AMD EPYC)."]}